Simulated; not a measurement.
{"material": "amorphous SiO₂/largely crystalline HfO₂ with an oxide layer of 75% Li and 25% Dy", "family": "dipole layers between amorphous silica and largely crystalline hafnia", "design": {"dopant": "Li", "codopant": "Dy", "share": 25}, "added_cations_1e14_per_cm2": {"Dy": 1.81, "Li": 5.44}, "method": "Learned potentials made this structure. NEP89 quenched the two films, and PET-MAD relaxed them, and then, with every mass set to 25 u, melted the middle of the stack at 5000 K, held it at 3200 K for 4.5 ps, cooled it to 1400 K in 9 ps and then to 100 K, and relaxed it. r²SCAN in our DFT code at 500 eV (PAW, Γ point, dipole correction) then relaxed it for up to 12 steps, towards 0.12 eV/Å. Atoms tagged 0 stayed where the potentials put them, and those tagged 2 moved as one body. The undoped stacks' and crystalline oxides' values were calculated beforehand in our DFT code, with the same PAW files. A threshold shift is the vacuum step of a blank, which is the same stack with a layer of HfO₂, less this stack's. The learned potential is poor for open 4f shells, so it melted Y in place of Dy, and only the DFT relaxation tells the two apart. There Dy is trivalent, with its 4f electrons held in the core, so their levels are left out of the gap.", "check_against_measurements": "This method missed its check: for six elements, differences between mean shifts were 0.32 V off, where 0.25 was allowed and predicting no change gives 0.44. That supports a large change's direction, and not its size. The other quantities are unchecked. Measured with Dy alone, in other stacks: about −0.25 V from a 1 nm cap, of which an unknown share reached the interface (Van Elshocht et al., Journal of Vacuum Science and Technology B 27, 209, 2009). No measured shift was compared for Li.", "limits": "There is no silicon channel, gate metal or fixed charge, and the layer was put at the interface by hand. The potentials have no explicit long-range electrostatics. PET-MAD's energies favour large dipoles more than r²SCAN's do, so it probably exaggerates differences between layers. The slab's free faces can set its gap. The melt's height is fixed by an assumed volume for each oxide, which the added thickness mostly repeats.", "note": "This is one small glass. Its step scatters from glass to glass by 0.6 to 1.2 V, depending on the layer, so only the mean of many is a prediction. A state's shares are as our DFT code divides it among the atoms, and another division would give other shares.", "caution": "Some of these results are doubtful; see the notes after them.", "zero_of_the_shifts": "The blank only adds HfO₂ to HfO₂, which should shift nothing, yet its vacuum step lies 0.26 ± 0.05 V from that of the stack with no layer, for an unknown cause. So the zero of these shifts is unsure by about that much, and those from the blank were mostly more negative than the measured ones.", "threshold_shift_of_all_cells_V": {"mean": -0.707, "standard_error": 0.075, "cells": 128, "mean_from_the_stack_with_no_layer": -0.443}, "r2SCAN": {"vacuum_step_hafnia_less_silica_eV": -2.575, "slab_gap_eV": 3.544, "highest_filled_state_shares": {"Si": 0.04, "O": 0.93, "Hf": 0.0, "Li": 0.03, "Dy": 0.0}, "lowest_empty_state_shares": {"Si": 0.0, "O": 0.41, "Hf": 0.58, "Li": 0.0, "Dy": 0.0}, "threshold_shift_V": 0.881, "largest_force_left_eV_per_angstrom": 0.097, "dopants": {"Dy": {"effective_coordination_number": 5.08, "oxygen_bond_angstrom": 2.263, "share_of_its_oxygens_on_Si": 0.8, "share_of_its_oxygens_on_Hf": 0.4}, "Li": {"effective_coordination_number": 2.79, "oxygen_bond_angstrom": 1.92, "share_of_its_oxygens_on_Si": 0.57, "share_of_its_oxygens_on_Hf": 0.57}}, "Si_O_Si_bridges": 37, "oxygens_on_one_Si": 22, "O_O_bonds": 0}, "structure_from_the_learned_potentials": {"cell_angstrom": [10.5, 10.5, 28.0], "elements": "Si O O O O O Si O O O O O Si Si O Si O O O Si O O O Si O Si Si Si O O Si Si O Si Si Si O O O Si Si O Si O O Si O O O O O Si O Si O O O O Si O Si O Si O O O O O O O O O O O O O O O Hf Hf O O O O O Hf Hf Hf Hf O O O O O O O Hf O Hf Hf O Hf O Hf Hf O O O O O Hf O O O O O O Hf O O O Hf O O Hf Hf O Hf O O Hf O Hf Hf O Hf O O O O O O Hf Hf Li Dy O Li O Dy Li O O Li O O Li Li", "tags": "11011111001111111000010010000111011000100000100000101010101000101110011111122212122121211121221121222221222111211212211212111112221221221112221111111111111111", "positions_angstrom": [[10.165, 2.817, 11.46], [2.856, 5.211, 12.651], [5.498, 1.942, 7.794], [5.88, 7.701, 11.834], [9.596, 1.905, 12.622], [3.727, 7.376, 10.223], [2.485, 6.709, 9.443], [4.088, 7.081, 16.922], [8.62, 5.064, 6.694], [3.021, 6.167, 8.0], [2.15, 9.456, 15.488], [9.298, 4.158, 11.093], [4.973, 8.381, 10.656], [9.206, 3.499, 15.528], [4.742, 3.274, 12.581], [1.75, 8.622, 14.18], [6.711, 4.475, 11.101], [2.45, 4.68, 5.791], [6.457, 4.384, 8.023], [3.416, 8.642, 6.255], [3.221, 0.674, 7.434], [8.208, 5.789, 9.286], [1.993, 8.897, 7.051], [6.089, 3.212, 6.971], [0.342, 5.731, 12.668], [8.752, 9.887, 7.316], [2.376, 6.126, 6.485], [6.188, 8.374, 7.806], [5.011, 3.895, 5.968], [3.859, 1.721, 9.901], [7.345, 7.738, 12.555], [5.273, 0.097, 15.803], [9.232, 0.253, 6.016], [8.115, 5.253, 10.821], [1.488, 4.994, 11.804], [0.744, 7.982, 7.577], [3.233, 3.182, 7.786], [9.786, 8.64, 7.488], [1.19, 7.674, 9.124], [7.53, 5.58, 7.81], [8.826, 3.444, 6.595], [0.48, 1.343, 7.634], [0.002, 1.269, 6.074], [3.533, 9.895, 5.224], [1.823, 5.522, 10.328], [3.462, 3.5, 6.187], [7.404, 2.807, 6.124], [4.726, 8.61, 7.188], [8.807, 0.345, 8.635], [3.287, 2.171, 5.28], [0.387, 7.741, 14.515], [3.953, 1.818, 8.335], [3.093, 7.554, 14.005], [2.821, 0.724, 5.827], [7.028, 7.187, 14.072], [9.991, 2.781, 5.667], [5.504, 1.302, 14.815], [9.069, 2.975, 8.137], [6.273, 3.226, 12.062], [6.768, 6.92, 7.388], [9.789, 1.638, 8.694], [0.836, 6.633, 6.647], [3.073, 5.931, 14.05], [7.237, 9.408, 7.142], [4.392, 9.754, 11.142], [10.354, 1.872, 10.156], [1.202, 3.397, 11.729], [3.229, 7.18, 5.574], [1.272, 0.677, 5.313], [8.256, 6.574, 11.799], [8.439, 2.076, 15.366], [6.036, 8.527, 9.4], [6.644, 7.138, 16.843], [9.153, 3.561, 17.213], [3.872, 1.866, 19.092], [10.134, 5.37, 22.726], [2.077, 5.376, 22.766], [7.645, 3.628, 20.958], [2.602, 5.507, 17.283], [0.929, 0.121, 22.346], [9.035, 10.467, 17.127], [10.172, 3.62, 20.769], [2.078, 8.87, 22.766], [6.272, 5.396, 18.71], [4.879, 5.382, 22.707], [10.333, 0.049, 18.714], [3.51, 8.875, 21.231], [0.046, 6.982, 18.636], [5.438, 7.311, 15.201], [8.107, 9.174, 12.68], [4.88, 1.882, 22.709], [0.999, 5.156, 18.347], [10.171, 7.122, 20.77], [4.92, 7.127, 20.749], [1.471, 0.53, 17.758], [6.563, 3.626, 16.901], [8.762, 5.378, 21.254], [0.95, 8.848, 18.934], [8.762, 1.878, 21.253], [0.93, 7.123, 22.348], [7.648, 7.13, 20.958], [6.17, 0.13, 22.341], [4.879, 8.88, 22.705], [2.367, 9.185, 17.448], [0.931, 3.622, 22.348], [2.391, 0.122, 20.948], [4.919, 3.625, 20.753], [3.771, 3.732, 16.977], [1.557, 7.293, 17.22], [4.555, 5.553, 14.603], [6.172, 3.629, 22.34], [8.965, 5.503, 19.096], [6.693, 1.745, 11.529], [7.319, 5.38, 22.77], [4.086, 0.191, 16.945], [2.394, 3.625, 20.951], [10.135, 8.878, 22.725], [7.907, 8.799, 17.484], [6.324, 8.869, 18.768], [2.081, 1.872, 22.765], [6.359, 1.866, 18.736], [6.172, 7.13, 22.338], [3.76, 5.45, 19.034], [9.15, 7.144, 17.123], [5.176, 7.129, 18.637], [7.892, 5.357, 17.429], [3.789, 8.937, 19.009], [3.511, 1.875, 21.234], [7.322, 1.881, 22.776], [7.644, 0.132, 20.959], [5.092, 3.605, 18.538], [7.319, 8.881, 22.771], [3.51, 5.377, 21.233], [5.175, 0.195, 18.735], [2.391, 7.125, 20.946], [8.762, 8.881, 21.252], [8.973, 8.835, 19.134], [8.581, 5.062, 15.341], [1.977, 5.49, 15.183], [4.918, 0.128, 20.752], [10.139, 1.872, 22.722], [10.17, 0.118, 20.766], [10.442, 5.808, 14.561], [7.921, 1.816, 17.419], [10.204, 3.849, 18.893], [7.804, 1.048, 13.263], [7.092, 3.308, 13.498], [5.279, 0.797, 10.679], [9.1, 1.721, 19.064], [5.373, 3.446, 14.79], [10.104, 8.922, 12.617], [0.13, 3.756, 14.889], [1.46, 9.368, 12.813], [3.408, 2.838, 11.288], [6.575, 0.058, 16.864], [5.23, 9.222, 15.019], [2.806, 1.824, 17.498], [2.66, 9.99, 11.573]]}, "structure_after_r2SCAN": {"cell_angstrom": [10.5, 10.5, 28.0], "elements": "Si O O O O O Si O O O O O Si Si O Si O O O Si O O O Si O Si Si Si O O Si Si O Si Si Si O O O Si Si O Si O O Si O O O O O Si O Si O O O O Si O Si O Si O O O O O O O O O O O O O O O Hf Hf O O O O O Hf Hf Hf Hf O O O O O O O Hf O Hf Hf O Hf O Hf Hf O O O O O Hf O O O O O O Hf O O O Hf O O Hf Hf O Hf O O Hf O Hf Hf O Hf O O O O O O Hf Hf Li Dy O Li O Dy Li O O Li O O Li Li", "tags": "11011111001111111000010010000111011000100000100000101010101000101110011111122212122121211121221121222221222111211212211212111112221221221112221111111111111111", "positions_angstrom": [[10.242, 2.775, 11.438], [3.001, 5.071, 12.546], [5.498, 1.942, 7.794], [5.991, 7.614, 11.834], [9.716, 1.867, 12.622], [3.754, 7.384, 10.244], [2.513, 6.726, 9.438], [4.403, 6.894, 16.829], [8.62, 5.064, 6.694], [3.021, 6.167, 8.0], [2.43, 9.304, 15.402], [9.376, 4.113, 11.074], [5.046, 8.336, 10.69], [9.47, 3.3, 15.383], [4.867, 3.129, 12.586], [1.958, 8.486, 14.101], [6.79, 4.454, 11.113], [2.45, 4.68, 5.791], [6.457, 4.384, 8.023], [3.416, 8.642, 6.255], [3.221, 0.674, 7.434], [8.254, 5.752, 9.259], [1.993, 8.897, 7.051], [6.089, 3.212, 6.971], [0.485, 5.655, 12.685], [8.752, 9.887, 7.316], [2.376, 6.126, 6.485], [6.188, 8.374, 7.806], [5.011, 3.895, 5.968], [3.88, 1.664, 9.903], [7.498, 7.668, 12.481], [5.584, -0.124, 15.672], [9.232, 0.253, 6.016], [8.199, 5.204, 10.78], [1.586, 4.929, 11.755], [0.744, 7.982, 7.577], [3.233, 3.182, 7.786], [9.786, 8.64, 7.488], [1.21, 7.685, 9.128], [7.53, 5.58, 7.81], [8.826, 3.444, 6.595], [0.48, 1.343, 7.634], [0.002, 1.269, 6.074], [3.533, 9.895, 5.224], [1.852, 5.524, 10.301], [3.462, 3.5, 6.187], [7.404, 2.807, 6.124], [4.726, 8.61, 7.188], [8.807, 0.345, 8.635], [3.287, 2.171, 5.28], [0.622, 7.612, 14.522], [3.953, 1.818, 8.335], [3.272, 7.406, 13.875], [2.821, 0.724, 5.827], [7.319, 7.066, 14.004], [9.991, 2.781, 5.667], [5.831, 1.084, 14.686], [9.069, 2.975, 8.137], [6.394, 3.165, 12.035], [6.768, 6.92, 7.388], [9.789, 1.638, 8.694], [0.836, 6.633, 6.647], [3.288, 5.793, 13.934], [7.237, 9.408, 7.142], [4.529, 9.716, 11.23], [10.388, 1.823, 10.144], [1.29, 3.338, 11.661], [3.229, 7.18, 5.574], [1.272, 0.677, 5.313], [8.406, 6.545, 11.701], [8.686, 1.886, 15.236], [6.062, 8.506, 9.406], [6.951, 6.922, 16.746], [9.448, 3.343, 17.079], [4.225, 1.662, 18.974], [10.513, 5.165, 22.605], [2.456, 5.17, 22.644], [8.024, 3.422, 20.836], [2.93, 5.317, 17.172], [1.308, -0.085, 22.225], [9.363, 10.258, 17.005], [10.55, 3.414, 20.648], [2.457, 8.664, 22.644], [6.611, 5.188, 18.628], [5.258, 5.176, 22.586], [10.669, -0.149, 18.586], [3.888, 8.669, 21.11], [0.373, 6.784, 18.508], [5.718, 7.108, 15.099], [8.236, 9.116, 12.612], [5.259, 1.676, 22.588], [1.33, 4.952, 18.226], [10.55, 6.916, 20.648], [5.299, 6.921, 20.628], [1.812, 0.35, 17.677], [6.85, 3.421, 16.816], [9.141, 5.172, 21.132], [1.286, 8.655, 18.812], [9.14, 1.672, 21.132], [1.308, 6.917, 22.227], [8.026, 6.924, 20.837], [6.549, -0.076, 22.22], [5.258, 8.674, 22.584], [2.703, 9.002, 17.341], [1.31, 3.416, 22.227], [2.77, -0.084, 20.826], [5.298, 3.42, 20.631], [4.096, 3.533, 16.849], [1.897, 7.101, 17.135], [4.78, 5.404, 14.467], [6.55, 3.423, 22.219], [9.311, 5.296, 18.975], [6.822, 1.71, 11.446], [7.698, 5.174, 22.649], [4.416, 0.01, 16.831], [2.772, 3.42, 20.829], [10.513, 8.672, 22.604], [8.25, 8.578, 17.344], [6.689, 8.664, 18.654], [2.46, 1.666, 22.644], [6.712, 1.635, 18.612], [6.55, 6.924, 22.216], [4.102, 5.248, 18.916], [9.495, 6.904, 16.964], [5.527, 6.927, 18.518], [8.195, 5.131, 17.324], [4.145, 8.738, 18.9], [3.889, 1.669, 21.112], [7.7, 1.676, 22.654], [8.022, -0.074, 20.838], [5.429, 3.392, 18.418], [7.698, 8.675, 22.65], [3.888, 5.171, 21.112], [5.525, -0.02, 18.605], [2.77, 6.919, 20.825], [9.14, 8.675, 21.13], [9.321, 8.602, 18.996], [8.804, 4.849, 15.24], [2.239, 5.334, 15.105], [5.297, -0.078, 20.631], [10.518, 1.666, 22.6], [10.548, -0.088, 20.645], [10.666, 5.693, 14.585], [8.258, 1.597, 17.29], [10.536, 3.638, 18.754], [7.914, 0.934, 13.15], [7.22, 3.226, 13.466], [5.352, 0.758, 10.638], [9.455, 1.527, 18.943], [5.496, 3.236, 14.749], [10.25, 8.826, 12.496], [0.403, 3.616, 14.791], [1.593, 9.243, 12.757], [3.48, 2.762, 11.319], [6.897, -0.187, 16.712], [5.45, 9.004, 14.899], [3.138, 1.637, 17.374], [2.764, 9.948, 11.514]]}, "notes_on_the_results": {"known_limit": "Where our DFT code holds a lanthanide's 4f shell in the core, it uses pslibrary's PAW files with an added f projector. That projector was set by agreement with VASP, so a repeat in VASP isn't wholly independent. "}, "run_times": ["melt and quench of 2 cells with the learned potential PET-MAD, 64 runs (158 atoms): 2,567 to 4,824 s each on 4 vCPUs (AMD EPYC, Intel Xeon).", "r²SCAN relaxation in our DFT code, 128 runs (158 atoms): 110 to 700 s each on 16 vCPUs (AMD EPYC, Intel Xeon).", "HSE06 single point in our DFT code, 4 runs (158 atoms): 462 to 659 s each on 16 vCPUs (AMD EPYC)."]}